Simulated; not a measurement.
{"formula": "InAlP2", "space_group": "P-4m2", "property": "Seebeck coefficient against doping and temperature", "of": {"carriers": "electrons"}, "method": {"name": "Boltzmann equation at a constant relaxation time, on HSE06's bands with spin–orbit coupling, as our own script fitted them to its levels and r²SCAN's", "program": "The DFT code and BoltzTraP2 26.3.1"}, "notes": ["BoltzTraP2 interpolated the bands from 338 k-points that symmetry leaves distinct, and misses further points near the edges by about 2 meV.", "Each mass is that of one parabolic band with as many electrons and the same conductivity or Seebeck coefficient.", "The values without an axis are for grains of all orientations side by side.", "While one sign of carrier conducts, the coefficient depends on how the relaxation time changes with energy, and not on its length. The second set of values has scattering in proportion to the density of states, which in doped crystals missed measurements by more, nearly always falling short, and sometimes had the wrong sign.", "Doping only moves the Fermi level in the static crystal's bands, which is crude at 10²¹ per cm³. Phonon drag and polarons are left out, and whether the crystal can be so doped or so heated isn't calculated.", "The remaining notes are on the crystal's structure and ground state.", "The gap in r²SCAN is typically 20 to 30% too narrow, by our tests."], "caution": "Some of these results are doubtful; see the notes after them.", "structure": {"cell": {"a": 4.017, "c": 5.693}, "sites": [["In", "1a", 0, 0, 0], ["Al", "1c", 0.5, 0.5, 0.5], ["P", "2g", 0, 0.5, 0.2725]], "relaxed_in": "r²SCAN", "starting_structure": "a calculated one, made by putting other elements into a structure from the Materials Project or the Crystallography Open Database and relaxing it with the learned potential PET-OMat"}, "values": {"net_doping_per_cm3": [1e+18, 1e+19, 1e+20, 1e+21], "seebeck_coefficient_microvolt_per_K": {"300 K": [-414, -232, -108, -39], "600 K": [-557, -363, -197, -79], "900 K": [-640, -444, -260, -115]}, "seebeck_coefficient_with_scattering_by_density_of_states_microvolt_per_K": {"300 K": [-322, -144, -46, -15], "600 K": [-444, -253, -106, -36], "900 K": [-525, -330, -160, -56]}, "seebeck_coefficient_by_axis_microvolt_per_K": {"a": {"300 K": [-418, -238, -113, -41], "600 K": [-566, -373, -204, -81], "900 K": [-649, -452, -266, -119]}, "c": {"300 K": [-410, -225, -101, -37], "600 K": [-546, -352, -188, -75], "900 K": [-630, -433, -251, -109]}}, "conductivity_over_relaxation_time_1e18_per_ohm_m_s": {"300 K": [0.07, 0.69, 6.3, 65], "600 K": [0.066, 0.66, 6.5, 65], "900 K": [0.065, 0.65, 6.5, 64]}, "conductivity_over_relaxation_time_by_axis_1e18_per_ohm_m_s": {"a": {"300 K": [0.053, 0.52, 5.2, 58], "600 K": [0.053, 0.53, 5.4, 58], "900 K": [0.055, 0.55, 5.6, 57]}, "c": {"300 K": [0.1, 1.0, 8.6, 80], "600 K": [0.092, 0.91, 8.5, 79], "900 K": [0.086, 0.85, 8.3, 77]}}, "fermi_level_above_the_conduction_band_bottom_eV": {"300 K": [-0.05, 0.02, 0.13, 0.38], "600 K": [-0.18, -0.05, 0.1, 0.37], "900 K": [-0.33, -0.15, 0.05, 0.35]}, "conductivity_mass_in_electron_masses": {"300 K": [0.4, 0.41, 0.44, 0.43], "600 K": [0.43, 0.43, 0.44, 0.44], "900 K": [0.43, 0.43, 0.43, 0.44]}, "seebeck_mass_in_electron_masses": {"300 K": [0.54, 0.58, 0.85, 1.3], "600 K": [0.82, 0.84, 1.0, 1.4], "900 K": [1.0, 1.1, 1.1, 1.4]}, "highest_power_factor_over_relaxation_time_1e10_W_per_m_K2_s": {"300 K": 12, "600 K": 40, "900 K": 85}, "doping_at_that_power_factor_per_cm3": {"300 K": 4e+20, "600 K": 1e+21, "900 K": 1e+21}, "seebeck_coefficient_at_that_power_factor_microvolt_per_K": {"300 K": -69, "600 K": -79, "900 K": -115}, "with_a_coefficient_of_at_least_100_microvolt_per_K": {"highest_power_factor_over_relaxation_time_1e10_W_per_m_K2_s": {"300 K": 8.3, "600 K": 39}, "doping_at_that_power_factor_per_cm3": {"300 K": 1e+20, "600 K": 6e+20}, "seebeck_coefficient_at_that_power_factor_microvolt_per_K": {"300 K": -100, "600 K": -101}}, "gap_of_these_bands_eV": 2.21}, "ground_state": {"method": "r²SCAN", "program": "dft", "energy_above_hull_meV_per_atom": 14, "magnetic_order": "none"}, "notes_on_the_results": {"notes": ["The bands are r²SCAN's, corrected by a fit to HSE06's own levels at 63 k-points. Near the edges the fit misses a point that is left out of it by about 5 meV, on average.", "The bands have a gap of 2.21 eV, against a gap of 1.86 eV in r²SCAN with spin–orbit coupling.", "Within 0.3 eV of their bottom, the conduction bands have minima at M (one valley), at M (one valley, 0.05 eV higher), at a point near k = (0, 0, 0.11) (2 valleys, 0.17 eV higher) and at M (one valley, 0.19 eV higher). Here k is in the reciprocal axes of the conventional cell. Valleys with a barrier of under 15 meV between them count as one.", "The highest power factor is sought among the dopings of 10¹⁷ to 10²¹ per cm³ that give the coefficient the carriers' own sign, and leave the Fermi level within 0.5 eV of the gap. At 600 and 900 K it is still rising at one of those limits. At 300 and 600 K its coefficient is under 100 μV/K in size, so the carriers' own conduction of heat would leave a poor thermoelectric.", "The remaining notes are on the crystal's structure and ground state.", "Another structure of this formula, one from Alexandria in space group I-42d, lies 14 meV per atom below the crystal."], "on_the_method": {"known_error": "In our only tests with gaps over 1 eV in r²SCAN, on three oxides and TiCoSb, whose gaps reach 2.2 eV, it fell short of all 14 measured coefficients, typically by a third."}}, "run_times": {"this_property": ["r²SCAN+SOC single point with band energies, 3 runs (4 atoms, 96 k-points): from 10 s (bands at 15 k-points) to 16 s (bands at 50 k-points) on 4 vCPUs (AMD EPYC), summing to 37 s.", "r²SCAN+SOC single point with band energies, 2 runs (4 atoms, 96 k-points): 13 s (bands at 200 k-points) and 14 s (bands at 157 k-points) on 16 vCPUs (AMD EPYC).", "Gaussian-process model of a hybrid's correction to the bands, 3 runs: 2 to 3 s each on 4 vCPUs (AMD EPYC), summing to 8 s.", "HSE06+SOC single point with band energies, 2 runs (4 atoms, 64 k-points, light settings): 41 s (bands at 20 k-points) and 47 s (bands at 28 k-points) on 16 vCPUs (AMD EPYC).", "BoltzTraP2, band interpolation and Boltzmann transport (4 atoms, 12 bands, 338 irreducible k-points): 19 s on 4 vCPUs (AMD EPYC).", "BoltzTraP2, band interpolation and search for valleys (4 atoms, 12 bands, 338 irreducible k-points): 20 s on 4 vCPUs (AMD EPYC).", "Together these used 36 vCPU-minutes."]}}